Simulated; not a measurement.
{"formula": "WFeSi", "space_group": "F-43m", "property": "refractive index and optical absorption", "method": {"name": "r²SCAN by independent particles, moved to HSE06's gap, without excitons, local fields, phonons or spin–orbit coupling", "program": "dft", "known_error": "In our tests on 54 crystals with direct gaps over 1.2 eV, it missed the refractive index measured below the gap by 3% on average, while Abbe numbers were about a quarter too high, and absorption near the edge was often only half the measured."}, "notes": ["The onsets share the error of HSE06's gap. In our tests on eight compounds of Cr, Fe, Co or Ni without moments, HSE06's gap was always wider than the measured one, by 0.5 to 2.3 eV, about as much as it lay above plain r²SCAN's.", "The remaining notes are on the crystal's structure and ground state.", "r²SCAN puts the magnetic metals Cr, Fe and Co too low in energy beside many of their compounds, so one that has been made can seem unstable, most of all where that element is among its competing phases.", "In an intermetallic compound, boride, carbide or silicide of a transition metal, the gap in r²SCAN can be too wide as well as too narrow."], "caution": "Some of these results are doubtful; see the notes after them.", "values": {"refractive_index_at_long_wavelengths": 4.77, "electronic_permittivity": 22.7, "refractive_index_at_589_nm": 6.23, "abbe_number": null, "onset_of_direct_absorption_at_1_per_μm_eV": 1.45, "onset_above_band_gap_eV": 0.86, "onset_of_direct_absorption_at_10_per_μm_eV": 1.82, "direct_absorption_at_589_nm_per_μm": 18, "efficiency_of_an_ideal_solar_cell_0.5_μm_thick_by_direct_absorption_percent": 8.5}, "structure": {"cell": {"a": 5.512}, "sites": [["W", "4a", 0, 0, 0], ["Fe", "4c", 0.25, 0.25, 0.25], ["Si", "4b", 0.5, 0.5, 0.5]], "relaxed_in": "r²SCAN", "starting_structure": "a calculated one from the Materials Project"}, "ground_state": {"method": "r²SCAN", "program": "dft", "energy_above_hull_meV_per_atom": 97, "magnetic_order": "none"}, "notes_on_the_results": {"notes": ["Every transition is moved up by 0.48 eV, which makes the least direct gap 1.43 eV, as in HSE06. The band gap in HSE06 is 0.59 eV, and without phonons nothing is absorbed between the two.", "The transition across r²SCAN's least direct gap, at X, is allowed: its Kane energy 2|p|²/m is 1.30 eV, as a mean over polarisations. Another strong transition lies only 0.05 eV higher, and isn't counted.", "Up to 8 eV, the mean ε₂, smoothed by 0.1 eV, has peaks of 58 at 2.7 eV and 14 at 6.3 eV.", "Light of 589 nm lies above the direct gap, so the index there is the real part of a complex one, which we haven't tested and which can change fast with the wavelength. The index rises by 2.2420 from 656 to 486 nm, for an Abbe number of 2.3, which doesn't count, since the crystal absorbs at or near those wavelengths.", "Sunlight (AM1.5G) offers 62.9 mA/cm² above the band gap of 0.59 eV, of which a film 500 nm thick on a mirror, with no reflection at its front, absorbs 30.8 by direct transitions. With only the radiative loss of a perfect absorber with that gap, a film's efficiency would be 8.5%. With so indirect a gap a real film also absorbs with a phonon's help, as silicon does, and could be far more efficient.", "Spin–orbit coupling, which is left out, narrows the least direct gap by 0.14 eV, and may move the onsets by as much.", "The remaining notes are on the crystal's structure and ground state.", "The crystal lies 97 meV per atom above another structure of this formula, one from our own calculations in space group Cmcm."]}, "run_times": {"this_property": ["HSE06 single point with band energies (3 atoms, 7×7×7 k-mesh, bands at 3 k-points): 9 s on 16 vCPUs (Intel Xeon Platinum 8488C).", "r²SCAN single point with independent-particle optics (3 atoms, 9×9×9 k-mesh, 37 bands, k·p interpolation between the k-points): 13 s on 4 vCPUs (AMD EPYC).", "r²SCAN single point with independent-particle optics (3 atoms, 9×9×9 k-mesh, 1 k-point for the optics, 15 empty bands): 4 s on 4 vCPUs (AMD EPYC).", "Together these used 3.5 vCPU-minutes."]}}